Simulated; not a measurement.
{"subject": "InGaZnO₄ with Sn on 6.25% of the In sites (7.7×10²⁰ cm⁻³)", "series": ["Dopants on 6.25% of the In sites of InGaZnO₄ (7.7×10²⁰ cm⁻³)", "Sn on In in InGaZnO₄"], "host": {"name": "InGaZnO₄", "space_group": "R3m", "conventional_vectors_ang": {"a": [-1.655, 2.867, 0.0], "b": [3.311, 0.0, 0.0], "c": [0.0, 0.0, -25.765]}, "about": "Its lattice was relaxed beforehand in our DFT code, with r²SCAN. It's a crystal with its Ga and Zn in separate layers. Real IGZO has those mixed, and in transistors is mostly amorphous.", "conduction_edge_at": "Γ", "valence_edge_at": "0.33 of the way from Γ to Z"}, "cell": {"about": "One neutral dopant in a periodic cell with the undoped lattice, so the dopants form an ordered array, all of them substitutional, with no pairs, clusters or compensating defects. It doesn't show whether so much can be dissolved, or how much of it would be active in a real sample. In particular, one neutral dopant can't form a negative DX centre by taking another's electron.", "formula": "Zn16In15Ga16O64Sn", "nearest_dopants_apart_ang": 11.5, "vectors_ang": [[-6.621, 3.823, 8.588], [6.621, 3.823, 8.588], [0.0, 7.646, -8.588]]}, "structure": {"method": "r²SCAN in VASP 6.6.1 (our patched build), on a k-mesh of 3×3×3, through Γ, with our own optimiser. PBEsol first relaxed 6 starts with no symmetry in a cell of 63 atoms: the dopant on its site, with its neighbours moved out or in, with a bond broken in either of two ways, and shaken. r²SCAN then relaxed the lowest few there, each with the symmetry that it nearly had, and the best once more with no symmetry and a bond stretched. The lowest, and up to three others that might be lower at this concentration, were then relaxed in this cell. A form with less symmetry is taken only if it's lower by about 0.03 eV. In r²SCAN, a dopant whose valence differs from the replaced atom's began with a moment, and unless one is given lost it, or was lower without it. A hybrid's own relaxation, which wasn't run, might trap a carrier that this leaves free.", "site": "In site, beside 6 O", "point_group": "3m", "keeps_the_site's_symmetry": true, "dopant's_move_ang": 0.01, "bonds_ang": ["O 2.098", "O 2.098", "O 2.098", "O 2.105", "O 2.105", "O 2.105"], "the_replaced_atom's_bonds_ang": ["O 2.185", "O 2.185", "O 2.185", "O 2.191", "O 2.191", "O 2.191"], "atoms_near_the_dopant_ang": ["Sn 0.000 0.000 0.000", "O 1.578 0.911 1.040", "O 0.000 -1.822 1.040", "O -1.578 0.911 1.040", "O 1.574 -0.909 -1.062", "O 0.000 1.817 -1.062", "O -1.574 -0.909 -1.062", "O 0.000 0.000 -3.085", "In 1.658 2.877 -0.014", "In -1.663 -2.874 -0.014", "In -1.658 2.877 -0.014", "In -3.320 -0.003 -0.014", "In 1.662 -2.874 -0.014", "In 3.320 -0.003 -0.014", "O 0.000 0.000 3.585", "Zn 1.653 0.954 3.041", "Zn 0.000 -1.908 3.041", "Zn -1.653 0.954 3.041", "Ga 1.649 -0.952 -3.063", "Ga 0.000 1.904 -3.063", "Ga -1.649 -0.952 -3.063", "O 3.293 -1.901 1.041", "O 0.000 3.803 1.041", "O -3.293 -1.901 1.041", "O 3.293 1.902 -1.066", "O 0.000 -3.803 -1.066", "O -3.294 1.901 -1.066"]}, "lattice_strain": {"method": "r²SCAN in VASP 6.6.1 (our patched build): the doped cell's stress, less the undoped cell's and corrected for the plane waves' cutoff and the forces left on its atoms, over the host's stiffness. This is the strain that would free the cell, to first order, averaged over the dopant's orientations. It includes the free carriers' own effect. The bands below are at the undoped lattice, and the gap's further change is the undoped host's under this strain, in r²SCAN.", "known_error": "Against measured lattices, for 17 dopants in Si, Ge, diamond, GaAs, GaSb and two oxides, the median error in the strain over the dopants' density was 0.25 Å³, or 9%, with every sign right, which passed our check. In those oxides, Nb's in SrTiO₃ was 1% too large, and Sn's in In₂O₃ 37% too small. It has no layered host.", "mean_linear_strain_percent": 0.085, "by_axis_percent": {"across c": 0.034, "along c": 0.187}, "linear_strain_over_the_dopants'_density_ang3": 1.11, "gap's_further_change_eV": -0.012}, "bands": {"method": "Each method is a self-consistent run in VASP 6.6.1 (our patched build) on the structure above, with a Gaussian smearing of 0.08 eV and no spin–orbit coupling. Our own script unfolds its orbitals by projecting them on the host's Bloch states. A doped cell's band edge is where most of the weight of the host's edge state has gone, so the dopant's own states may lie in the gap beyond it. Where the dopant splits degenerate states, an edge or valley is the mean of those that fold onto one k-point of the cell. Changes are from the same cell with no dopant, and an edge's own shift is against the mean potential at the cores of the host's atoms beyond the dopant's neighbours. A share on an atom is that of the weight within all the atoms' spheres. Carriers count as free where over half of their orbital (or 35%, if that gives a whole number of them) lies on the host's few states nearest the edge, or nearly all on its nearest dozen, and the edge itself holds some. Two filled orbitals that share one such state evenly count as one. The plane waves reach 430 eV, with the PAW files Ga_d_GW, In_d_GW, O_GW, Sn_d and Zn_GW. The undoped host's Fermi surface for that many carriers comes from fine k-meshes of its primitive cell, in the same method, at 0 K, and gives the rigid bands' values. The unfolded band's shift and slope at one pair of k-points then give the values with the dopant, and those with the same carriers in a uniform background in its place. Those points lie away from the array's Bragg planes, on HSE06's surface for the nearest of 0.5, 1, 2 or 3 carriers in the cell. An ordered array also slows an orbital just by mixing in the host's states that it folds nearby, as a random alloy wouldn't. So the slope is divided by that which the same mixture of up to 14 of the nearest would have in the rigid bands. The Fermi level and the edges keep the array's repulsion between those states, except among nearly level ones, whose mean is taken. The optical mass is ne²/ε₀ωp², with ωp unscreened, so a measured plasma edge lies lower by about √ε∞. It has no enhancement by phonons. None of these functionals has the carriers' dynamical screening, which narrows a real doped crystal's gap, and only the hybrid has part of their exchange. The absorption edge is the lowest vertical transition that the carriers don't block, whether or not it's allowed, with no excitons or band tails. The band that holds no carriers is taken to shift as its edge does. The array folds host states near the conduction edge onto each other, and the dopant's self-consistent potential mixes them. The scattering potential is the root-mean-square matrix element between those that first become nearly level, about 1.09 eV from the edge and 0.60 Å⁻¹ apart, times the cell's volume. Where a second band is nearly level at the same wavevector, the mean includes the element with it too, which may be zero by symmetry. In the Born approximation the rate of scattering between them goes as its square. It isn't a mobility, and says nothing of scattering between other states. It's left out where the dopant mixes them strongly with further levels.", "known_error": "The masses missed our check against measured plasma energies: for 10 pairs of host and dopant, HSE06's median error was 32%, and the meta-GGAs' 19 to 34%. In HSE06, Mo in In₂O₃ got no mass, and counts as a miss. P in Ge was within 1%, Sn in In₂O₃ about 10% too light, C in GaAs 45% too heavy, and Nb in SrTiO₃ 65% too light. Two labs' masses for Al in ZnO themselves differ by a factor of 1.8. The rise of the absorption edge, or of the Fermi level over the valence edge, missed our check: for 10 donors in oxides and GaN, HSE06's was always above the measured one, by a median of 0.24 eV, or 82%, and the meta-GGAs' by 0.23 to 0.29 eV. It had the right order in 39 of the 41 pairs of one lab's samples that differ by over 0.05 eV. The gap's narrowing by carriers missed our check: for Si in β-Ga₂O₃ and Zn in GaAs, HSE06 gave only about 12% of that inferred from measurements, and the meta-GGAs about 5%. In our tests on F in ZnO and Al in Si, a cutoff of 620 eV with finer grids moved the meta-GGAs' change of gap, Fermi level and mass by at most 1%. For Al in 54 atoms of Si, a finer k-mesh moved HSE06's by 3%, 1% and under 1%. The array's shape matters. For 147 dopants in two shapes of cell, scaled to one concentration, r²SCAN's change of gap differed by a median of 0.012 eV (28% of it), and for one in ten by over 0.04 eV, or more than its own size. Between two shapes of cell, for 120 donors and acceptors in r²SCAN, the dopant's effect on the Fermi level differed by a median of 0.006 eV (2% of its depth), and for one in ten by over 0.04 eV (9%). Its effect on the mass differed by under 4% of the mass for nine in ten.", "r²SCAN, a meta-GGA": {"k_mesh": "3×3×3, through Γ", "spin": "It was run without spin.", "outcome": "Each dopant gives 1 free electron to the host's conduction band, or 7.7×10²⁰ cm⁻³.", "undoped_gap_eV": 1.746, "gap_change_eV": -0.082, "conduction_edge": {"shift_eV": -0.076, "weight_kept_percent": 99, "on_the_dopant_percent": 2.3}, "valence_edge": {"shift_eV": 0.006, "weight_kept_percent": 100, "on_the_dopant_percent": 0.0}, "free_electrons": {"with_the_dopant": {"fermi_level_above_the_conduction_edge_eV": 0.993, "fermi_level_above_the_valence_edge_eV": 2.656, "absorption_edge's_rise_eV": 0.912, "optical_mass_in_electron_masses": 0.396, "unscreened_plasma_energy_eV": 1.63}, "undoped_in_a_uniform_background": {"gap_change_eV": -0.001, "fermi_level_above_the_conduction_edge_eV": 1.003, "absorption_edge's_rise_eV": 1.003, "optical_mass_in_electron_masses": 0.389, "unscreened_plasma_energy_eV": 1.65}, "undoped_with_rigid_bands": {"fermi_level_above_the_conduction_edge_eV": 1.0, "absorption_edge's_rise_eV": 1.001, "optical_mass_in_electron_masses": 0.39, "optical_mass_by_axis": {"across c": 0.388, "along c": 0.394}, "unscreened_plasma_energy_eV": 1.65, "states_at_the_fermi_level_per_eV_cm3": 1.5e+21}}, "band_at_the_fermi_surface": {"slope_over_the_undoped_band's": 0.99, "with_only_the_seven_nearest_put_down_to_the_array": 0.98, "with_the_array's_own_slowing": 0.98, "weight_kept_percent": 98, "on_the_dopant_percent": 2.7, "mostly_in_its_shell": "s", "on_the_replaced_atom_when_undoped_percent": 1.8}, "scattering_potential_for_electrons_eV_ang3": 46.0}, "TASK, a meta-GGA made for band gaps": {"k_mesh": "3×3×3, through Γ", "spin": "It was run without spin.", "outcome": "Each dopant gives 1 free electron to the host's conduction band, or 7.7×10²⁰ cm⁻³.", "undoped_gap_eV": 2.672, "gap_change_eV": -0.119, "conduction_edge": {"shift_eV": -0.113, "weight_kept_percent": 99, "on_the_dopant_percent": 2.8}, "valence_edge": {"shift_eV": 0.006, "weight_kept_percent": 100, "on_the_dopant_percent": 0.0}, "free_electrons": {"with_the_dopant": {"fermi_level_above_the_conduction_edge_eV": 0.908, "fermi_level_above_the_valence_edge_eV": 3.461, "absorption_edge's_rise_eV": 0.791, "optical_mass_in_electron_masses": 0.408, "unscreened_plasma_energy_eV": 1.61}, "undoped_in_a_uniform_background": {"gap_change_eV": -0.023, "fermi_level_above_the_conduction_edge_eV": 0.925, "absorption_edge's_rise_eV": 0.905, "optical_mass_in_electron_masses": 0.398, "unscreened_plasma_energy_eV": 1.63}, "undoped_with_rigid_bands": {"fermi_level_above_the_conduction_edge_eV": 0.918, "absorption_edge's_rise_eV": 0.921, "optical_mass_in_electron_masses": 0.401, "optical_mass_by_axis": {"across c": 0.396, "along c": 0.413}, "unscreened_plasma_energy_eV": 1.62, "states_at_the_fermi_level_per_eV_cm3": 1.5e+21}}, "band_at_the_fermi_surface": {"slope_over_the_undoped_band's": 0.98, "with_only_the_seven_nearest_put_down_to_the_array": 0.98, "with_the_array's_own_slowing": 0.97, "weight_kept_percent": 97, "on_the_dopant_percent": 3.6, "mostly_in_its_shell": "s", "on_the_replaced_atom_when_undoped_percent": 1.7}, "scattering_potential_for_electrons_eV_ang3": 67.0}, "LAK, a meta-GGA made for gaps and bonding": {"k_mesh": "3×3×3, through Γ", "spin": "It was run without spin.", "outcome": "Each dopant gives 1 free electron to the host's conduction band, or 7.7×10²⁰ cm⁻³.", "undoped_gap_eV": 1.978, "gap_change_eV": -0.076, "conduction_edge": {"shift_eV": -0.069, "weight_kept_percent": 99, "on_the_dopant_percent": 2.5}, "valence_edge": {"shift_eV": 0.007, "weight_kept_percent": 100, "on_the_dopant_percent": 0.0}, "free_electrons": {"with_the_dopant": {"fermi_level_above_the_conduction_edge_eV": 0.963, "fermi_level_above_the_valence_edge_eV": 2.865, "absorption_edge's_rise_eV": 0.89, "optical_mass_in_electron_masses": 0.399, "unscreened_plasma_energy_eV": 1.63}, "undoped_in_a_uniform_background": {"gap_change_eV": 0.01, "fermi_level_above_the_conduction_edge_eV": 0.973, "absorption_edge's_rise_eV": 0.984, "optical_mass_in_electron_masses": 0.393, "unscreened_plasma_energy_eV": 1.64}, "undoped_with_rigid_bands": {"fermi_level_above_the_conduction_edge_eV": 0.971, "absorption_edge's_rise_eV": 0.973, "optical_mass_in_electron_masses": 0.393, "optical_mass_by_axis": {"across c": 0.39, "along c": 0.399}, "unscreened_plasma_energy_eV": 1.64, "states_at_the_fermi_level_per_eV_cm3": 1.5e+21}}, "band_at_the_fermi_surface": {"slope_over_the_undoped_band's": 0.99, "with_only_the_seven_nearest_put_down_to_the_array": 0.98, "with_the_array's_own_slowing": 0.98, "weight_kept_percent": 98, "on_the_dopant_percent": 2.8, "mostly_in_its_shell": "s", "on_the_replaced_atom_when_undoped_percent": 1.8}, "scattering_potential_for_electrons_eV_ang3": 45.0}, "no_result": {"HSE06": "It wasn't run in this cell."}, "agreement": "The methods agree on the number of free carriers. At the undoped lattice the gap narrows in r²SCAN, TASK and LAK. Against the rigid bands', the optical mass changes by no more than 8% in r²SCAN, TASK and LAK."}, "run_times": ["PBEsol relaxation of a doped cell in VASP, 6 runs (63 atoms): 198 to 525 s each on 8 vCPUs (AMD EPYC).", "r²SCAN relaxation of a doped cell in VASP, 5 runs (63 to 112 atoms): 1,408 to 3,094 s each on 32 vCPUs (AMD EPYC).", "r²SCAN bands of the doped cell in VASP (112 atoms): 1,136 s on 32 vCPUs (Intel Xeon).", "r²SCAN bands of the undoped cell in VASP (112 atoms): 1,329 s on 32 vCPUs (Intel Xeon).", "r²SCAN bands of the undoped cell with carriers in a uniform background in VASP (112 atoms): 1,928 s on 32 vCPUs (AMD EPYC).", "TASK bands of the doped cell in VASP (112 atoms): 6,838 s on 32 vCPUs (AMD EPYC).", "TASK bands of the undoped cell in VASP (112 atoms): 3,031 s on 32 vCPUs (AMD EPYC).", "TASK bands of the undoped cell with carriers in a uniform background in VASP (112 atoms): 2,335 s on 32 vCPUs (AMD EPYC).", "LAK bands of the doped cell in VASP (112 atoms): 1,603 s on 32 vCPUs (AMD EPYC).", "LAK bands of the undoped cell in VASP (112 atoms): 1,080 s on 32 vCPUs (Intel Xeon).", "LAK bands of the undoped cell with carriers in a uniform background in VASP (112 atoms): 1,717 s on 32 vCPUs (AMD EPYC).", "r²SCAN stress of the doped cell in VASP (112 atoms): 2,591 s on 32 vCPUs (AMD EPYC).", "r²SCAN stress of the undoped cell in VASP (112 atoms): 1,818 s on 32 vCPUs (AMD EPYC)."]}